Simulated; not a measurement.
{"material": "amorphous SiO₂/largely crystalline HfO₂ with an oxide layer of 75% Ga and 25% Y", "family": "dipole layers between amorphous silica and largely crystalline hafnia", "design": {"dopant": "Ga", "codopant": "Y", "share": 25}, "added_cations_1e14_per_cm2": {"Ga": 5.44, "Y": 1.81}, "method": "Learned potentials made this structure. NEP89 quenched the two films, and PET-MAD relaxed them, and then, with every mass set to 25 u, melted the middle of the stack at 5000 K, held it at 3200 K for 4.5 ps, cooled it to 1400 K in 9 ps and then to 100 K, and relaxed it. r²SCAN at 500 eV (PAW, Γ point, dipole correction) then relaxed it for up to 12 steps, towards 0.12 eV/Å. Atoms tagged 0 stayed where the potentials put them, and those tagged 2 moved as one body. The undoped stacks' and crystalline oxides' values were calculated beforehand in the DFT code, with the same PAW files. A threshold shift is the vacuum step of a blank, which is the same stack with a layer of HfO₂, less this stack's.", "check_against_measurements": "This method missed its check: for six elements, differences between mean shifts were 0.32 V off, where 0.25 was allowed and predicting no change gives 0.44. That supports a large change's direction, and not its size. The other quantities are unchecked. No measured shift was compared for Ga. Measured with Y alone, in other stacks: −0.14 V for 0.1 nm of its oxide, and −0.22 V for 0.7 nm (Zheng et al., IEEE Transactions on Electron Devices, 2022).", "limits": "There is no silicon channel, gate metal or fixed charge, and the layer was put at the interface by hand. The potentials have no explicit long-range electrostatics. PET-MAD's energies favour large dipoles more than r²SCAN's do, so it probably exaggerates differences between layers. The slab's free faces can set its gap. The melt's height is fixed by an assumed volume for each oxide, which the added thickness mostly repeats.", "note": "This is one small glass. Its step scatters from glass to glass by 0.6 to 1.2 V, depending on the layer, so only the mean of many is a prediction. A state's shares are as the DFT code divides it among the atoms, and another division would give other shares.", "zero_of_the_shifts": "The blank only adds HfO₂ to HfO₂, which should shift nothing, yet its vacuum step lies 0.26 ± 0.05 V from that of the stack with no layer, for an unknown cause. So the zero of these shifts is unsure by about that much, and those from the blank were mostly more negative than the measured ones. This layer's mean shift is negative from the blank and positive from the stack with no layer, so the calculation doesn't show which way it moves a threshold.", "threshold_shift_of_all_cells_V": {"mean": -0.03, "standard_error": 0.063, "cells": 128, "mean_from_the_stack_with_no_layer": 0.234}, "r2SCAN": {"vacuum_step_hafnia_less_silica_eV": -2.007, "slab_gap_eV": 4.2, "highest_filled_state_shares": {"Si": 0.0, "O": 0.94, "Hf": 0.05, "Ga": 0.01, "Y": 0.01}, "lowest_empty_state_shares": {"Si": 0.04, "O": 0.58, "Hf": 0.14, "Ga": 0.21, "Y": 0.03}, "threshold_shift_V": -0.298, "largest_force_left_eV_per_angstrom": 0.089, "dopants": {"Ga": {"effective_coordination_number": 3.87, "oxygen_bond_angstrom": 1.857, "share_of_its_oxygens_on_Si": 0.37, "share_of_its_oxygens_on_Hf": 0.58}, "Y": {"effective_coordination_number": 6.19, "oxygen_bond_angstrom": 2.323, "share_of_its_oxygens_on_Si": 0.21, "share_of_its_oxygens_on_Hf": 0.79}}, "Si_O_Si_bridges": 42, "oxygens_on_one_Si": 12, "O_O_bonds": 0}, "structure_from_the_learned_potentials": {"cell_angstrom": [10.5, 10.5, 29.0], "elements": "Si O Si Si Si O O Si O O Si O O O O O Si O Si O O O O Si O Si Si O O O O Si O O O Si Si Si O O O Si Si Si Si O Si O O O O O O Si O O Si O O O O O O O O O Si O O Si O O Hf Hf O O O O Hf O Hf O O O O O O O Hf O O O O Hf Hf O O O Hf Hf O O Hf Hf O O O Hf O O O O O O O Hf Hf O Hf O O O O O O O O Hf O Hf O Hf Hf O O Hf O Hf O Hf O Hf Hf O O Ga O O Ga Y O O Ga O O Y O O O O Ga O Ga Ga", "tags": "00010100000110000111010101100011010000111011011010101100001101001110101121222121112211121121222212212221221122112221221111221112121121122122111111111111111111111111", "positions_angstrom": [[4.517, 4.554, 6.306], [3.075, 4.313, 7.0], [4.161, 9.939, 6.323], [7.654, 7.167, 12.457], [8.043, 7.101, 6.389], [4.351, 0.593, 10.326], [4.951, 3.144, 5.65], [3.866, 0.668, 8.804], [1.1, 3.578, 8.666], [8.564, 9.489, 8.755], [5.426, 1.963, 6.667], [8.685, 10.284, 11.268], [8.948, 0.598, 13.784], [9.339, 2.092, 8.394], [1.422, 2.11, 6.559], [8.844, 5.83, 5.792], [1.598, 0.598, 7.14], [3.051, 9.904, 15.261], [3.328, 0.428, 11.569], [8.199, 7.74, 11.01], [9.036, 8.365, 6.451], [5.487, 4.083, 11.175], [6.899, 2.22, 7.232], [8.0, 4.43, 13.861], [2.257, 0.732, 8.618], [5.209, 5.671, 11.245], [8.946, 9.004, 10.271], [7.51, 6.721, 7.886], [4.508, 1.939, 8.021], [8.569, 0.456, 6.498], [2.053, 10.122, 11.015], [1.08, 8.925, 11.478], [5.689, 4.797, 7.413], [1.892, 6.077, 14.128], [2.621, 10.382, 6.104], [6.006, 6.187, 8.185], [9.541, 4.578, 6.508], [8.461, 1.982, 7.013], [5.568, 6.182, 9.737], [6.154, 6.631, 12.2], [0.037, 8.648, 10.271], [9.264, 9.726, 7.287], [2.79, 6.749, 12.922], [1.437, 6.606, 15.656], [1.624, 3.633, 7.113], [0.251, 9.561, 12.735], [9.726, 0.274, 12.423], [5.227, 0.574, 5.852], [5.486, 9.427, 14.736], [0.638, 4.596, 6.249], [1.027, 3.943, 12.473], [5.017, 7.252, 7.465], [7.906, 8.343, 13.591], [4.034, 9.249, 14.098], [9.304, 4.631, 8.142], [4.519, 5.859, 5.315], [5.155, 7.275, 5.838], [0.322, 10.137, 7.332], [8.386, 5.86, 13.164], [3.936, 10.019, 12.716], [6.736, 7.377, 5.454], [0.077, 7.596, 15.581], [4.384, 8.617, 5.417], [4.37, 9.854, 7.963], [1.793, 7.595, 11.963], [9.674, 3.662, 10.58], [10.2, 3.195, 12.034], [8.979, 3.137, 5.991], [2.755, 7.42, 16.215], [10.008, 3.449, 9.027], [3.877, 3.831, 13.547], [0.001, 1.598, 11.941], [3.79, 3.008, 22.165], [0.32, 4.16, 18.194], [9.034, 1.597, 21.679], [3.793, 1.635, 23.639], [2.043, 4.126, 21.862], [0.268, 0.449, 19.333], [0.292, 3.011, 22.16], [7.324, 2.611, 20.111], [7.302, 5.27, 17.017], [8.941, 5.358, 18.245], [5.539, 1.597, 21.679], [3.788, 6.895, 23.61], [0.122, 2.956, 20.009], [3.91, 0.277, 19.622], [5.743, 2.439, 18.034], [2.046, 9.382, 21.851], [5.344, 6.784, 19.539], [3.551, 5.729, 19.074], [7.291, 4.456, 23.683], [9.42, 2.642, 17.689], [3.788, 4.453, 23.685], [0.294, 8.266, 22.131], [5.539, 5.604, 23.248], [9.039, 4.123, 21.868], [4.196, 2.373, 15.829], [3.797, 9.692, 23.669], [9.044, 0.341, 23.256], [9.214, 6.928, 19.508], [5.539, 4.123, 21.873], [0.293, 4.456, 23.677], [7.294, 8.262, 22.135], [3.612, 9.006, 17.185], [0.29, 6.895, 23.603], [5.536, 6.85, 21.657], [3.871, 2.785, 20.005], [9.014, 1.721, 19.509], [5.548, 9.38, 21.854], [2.043, 6.855, 21.652], [5.296, 7.939, 17.866], [1.296, 2.162, 14.764], [7.288, 1.638, 23.64], [0.295, 9.693, 23.669], [0.293, 1.637, 23.63], [7.104, 9.045, 17.711], [3.795, 8.263, 22.132], [7.288, 6.896, 23.611], [6.982, 0.07, 14.076], [3.792, 8.031, 20.116], [5.399, 10.296, 17.322], [2.019, 2.996, 18.098], [9.035, 6.852, 21.653], [7.298, 9.692, 23.674], [6.195, 5.207, 18.718], [8.36, 4.315, 15.461], [7.98, 9.603, 15.964], [2.042, 5.604, 23.241], [1.962, 8.476, 18.261], [7.288, 3.009, 22.166], [2.448, 0.326, 17.56], [5.661, 1.246, 19.603], [9.041, 5.603, 23.243], [9.156, 8.473, 18.111], [7.464, 0.187, 19.001], [5.546, 0.341, 23.258], [2.047, 1.599, 21.677], [0.33, 9.586, 17.945], [9.043, 9.38, 21.851], [2.046, 0.341, 23.255], [0.54, 5.656, 19.519], [2.306, 1.453, 19.466], [2.08, 6.974, 19.617], [5.398, 4.891, 16.31], [7.112, 1.522, 15.488], [2.248, 2.999, 13.41], [7.263, 7.75, 19.777], [6.022, 1.312, 12.905], [5.592, 1.421, 16.516], [4.13, 3.943, 18.005], [3.18, 1.932, 12.133], [0.271, 8.121, 20.057], [5.008, 3.832, 14.943], [6.458, 3.965, 13.738], [3.7, 5.938, 11.841], [9.36, 1.966, 15.546], [0.151, 0.253, 16.315], [7.558, 7.107, 16.438], [3.792, 7.717, 13.739], [1.092, 5.334, 16.651], [5.115, 2.817, 12.39], [9.03, 3.333, 13.196], [8.787, 8.028, 15.311], [1.939, 0.875, 15.868]]}, "structure_after_r2SCAN": {"cell_angstrom": [10.5, 10.5, 29.0], "elements": "Si O Si Si Si O O Si O O Si O O O O O Si O Si O O O O Si O Si Si O O O O Si O O O Si Si Si O O O Si Si Si Si O Si O O O O O O Si O O Si O O O O O O O O O Si O O Si O O Hf Hf O O O O Hf O Hf O O O O O O O Hf O O O O Hf Hf O O O Hf Hf O O Hf Hf O O O Hf O O O O O O O Hf Hf O Hf O O O O O O O O Hf O Hf O Hf Hf O O Hf O Hf O Hf O Hf Hf O O Ga O O Ga Y O O Ga O O Y O O O O Ga O Ga Ga", "tags": "00010100000110000111010101100011010000111011011010101100001101001110101121222121112211121121222212212221221122112221221111221112121121122122111111111111111111111111", "positions_angstrom": [[4.517, 4.554, 6.306], [3.075, 4.313, 7.0], [4.161, 9.939, 6.323], [7.824, 7.216, 12.471], [8.043, 7.101, 6.389], [4.454, 0.656, 10.281], [4.951, 3.144, 5.65], [3.866, 0.668, 8.804], [1.1, 3.578, 8.666], [8.564, 9.489, 8.755], [5.426, 1.963, 6.667], [8.822, 10.352, 11.256], [9.149, 0.64, 13.789], [9.339, 2.092, 8.394], [1.422, 2.11, 6.559], [8.844, 5.83, 5.792], [1.598, 0.598, 7.14], [3.243, 10.13, 15.125], [3.541, 0.455, 11.588], [8.351, 7.801, 11.029], [9.036, 8.365, 6.451], [5.692, 4.111, 11.193], [6.899, 2.22, 7.232], [8.259, 4.501, 13.865], [2.257, 0.732, 8.618], [5.376, 5.691, 11.26], [9.054, 9.066, 10.259], [7.51, 6.721, 7.886], [4.508, 1.939, 8.021], [8.569, 0.456, 6.498], [2.299, 10.046, 11.115], [1.205, 8.913, 11.447], [5.689, 4.797, 7.413], [2.143, 6.112, 14.105], [2.621, 10.382, 6.104], [6.006, 6.187, 8.185], [9.541, 4.578, 6.508], [8.461, 1.982, 7.013], [5.638, 6.207, 9.744], [6.33, 6.651, 12.211], [0.16, 8.754, 10.214], [9.264, 9.726, 7.287], [2.923, 6.804, 12.841], [1.74, 6.78, 15.588], [1.624, 3.633, 7.113], [0.373, 9.556, 12.696], [9.884, 0.305, 12.407], [5.227, 0.574, 5.852], [5.617, 9.437, 14.854], [0.638, 4.596, 6.249], [1.245, 3.984, 12.343], [5.017, 7.252, 7.465], [8.062, 8.385, 13.622], [4.231, 9.368, 14.028], [9.304, 4.631, 8.142], [4.519, 5.859, 5.315], [5.155, 7.275, 5.838], [0.322, 10.137, 7.332], [8.607, 5.917, 13.132], [4.393, 10.12, 12.641], [6.736, 7.377, 5.454], [0.368, 7.71, 15.446], [4.384, 8.617, 5.417], [4.37, 9.854, 7.963], [1.824, 7.51, 11.874], [9.727, 3.646, 10.596], [10.397, 3.216, 12.005], [8.979, 3.137, 5.991], [3.069, 7.623, 16.087], [10.008, 3.449, 9.027], [4.134, 3.879, 13.544], [0.196, 1.616, 11.939], [4.236, 3.373, 22.148], [0.701, 4.438, 18.19], [9.479, 1.962, 21.663], [4.238, 2.001, 23.623], [2.489, 4.491, 21.846], [0.734, 0.78, 19.374], [0.737, 3.376, 22.144], [7.773, 2.945, 20.094], [7.668, 5.414, 17.057], [9.31, 5.6, 18.294], [5.985, 1.962, 21.662], [4.234, 7.261, 23.594], [0.511, 3.312, 20.005], [4.36, 0.646, 19.668], [6.187, 2.76, 18.002], [2.491, 9.748, 21.834], [5.744, 7.085, 19.517], [3.952, 6.055, 19.05], [7.737, 4.822, 23.667], [9.82, 2.905, 17.666], [4.233, 4.819, 23.669], [0.74, 8.631, 22.115], [5.985, 5.969, 23.232], [9.485, 4.488, 21.852], [4.494, 2.602, 15.896], [4.242, 10.057, 23.653], [9.489, 0.706, 23.24], [9.654, 7.227, 19.466], [5.984, 4.489, 21.857], [0.739, 4.821, 23.661], [7.739, 8.628, 22.119], [4.027, 9.218, 16.993], [0.736, 7.261, 23.586], [5.982, 7.216, 21.64], [4.314, 3.14, 19.994], [9.448, 2.028, 19.496], [5.994, 9.746, 21.837], [2.489, 7.221, 21.636], [5.67, 8.184, 17.815], [1.538, 2.362, 14.77], [7.734, 2.003, 23.624], [0.741, 10.059, 23.653], [0.738, 2.002, 23.614], [7.48, 9.298, 17.752], [4.241, 8.628, 22.116], [7.734, 7.261, 23.595], [7.203, 0.1, 14.172], [4.226, 8.358, 20.11], [5.783, 10.549, 17.335], [2.424, 3.283, 18.114], [9.481, 7.217, 21.637], [7.743, 10.058, 23.658], [6.532, 5.463, 18.726], [8.634, 4.43, 15.461], [8.268, 9.716, 15.934], [2.488, 5.969, 23.225], [2.434, 8.721, 18.176], [7.734, 3.375, 22.15], [2.876, 0.562, 17.527], [6.114, 1.6, 19.601], [9.486, 5.969, 23.227], [9.595, 8.742, 18.07], [7.892, 0.494, 18.995], [5.992, 0.707, 23.241], [2.492, 1.965, 21.661], [0.791, 9.856, 18.041], [9.489, 9.746, 21.835], [2.492, 0.707, 23.239], [0.955, 6.012, 19.456], [2.754, 1.762, 19.47], [2.519, 7.302, 19.6], [5.761, 5.112, 16.268], [7.424, 1.624, 15.499], [2.472, 3.116, 13.349], [7.673, 8.058, 19.701], [6.297, 1.373, 12.987], [5.927, 1.686, 16.543], [4.513, 4.249, 18.006], [3.353, 1.93, 12.191], [0.714, 8.485, 20.016], [5.257, 4.042, 14.941], [6.719, 4.029, 13.741], [3.865, 5.966, 11.826], [9.666, 2.102, 15.521], [0.482, 0.475, 16.399], [7.936, 7.241, 16.496], [3.852, 7.894, 13.573], [1.43, 5.552, 16.634], [5.42, 2.872, 12.46], [9.298, 3.39, 13.237], [9.084, 8.135, 15.298], [2.253, 1.112, 15.872]]}, "run_times": ["melt and quench of 2 cells with the learned potential PET-MAD, 64 runs (164 atoms): 2,656 to 9,174 s each on 4 vCPUs (AMD EPYC, Intel Xeon).", "r²SCAN relaxation, 128 runs (164 atoms): 116 to 869 s each on 16 vCPUs (AMD EPYC, Intel Xeon).", "HSE06 single point, 4 runs (164 atoms): 796 to 1,583 s each on 16 vCPUs (Intel Xeon)."]}